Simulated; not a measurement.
{"formula": "VN2F4", "space_group": "P2/m", "property": "relaxed structure and formation energy", "method": {"name": "r²SCAN+U+rVV10 (U = 1 eV on V)", "program": "dft", "known_error": "On oxides and halides with a U in our tests, it missed measured formation enthalpies by 0.03 eV per atom and volumes by 2% on average; but in 131 F-rich crystals, r²SCAN+rVV10, mostly without a U, made every volume smaller than the measured one, by 6% on average. Its competing phases and elements may have used any of our builds. Put on one zero, their energies agreed within 0.13 meV per atom in nine of ten, but about one magnetic run in fifty ended in another state."}, "notes": ["The hull is built from a list of measured and predicted phases of these elements, in the same method. Most of those were relaxed by a learned potential and then loosely by DFT, which in a few left the potential's cell as it was.", "The energies of the metals with a U, and of O₂, F₂ and Cl₂, each have a shift that is fitted to measured formation enthalpies.", "In our tests on fluorides of Cr and Co, the method favoured the metal's higher valence by about 0.2 eV per metal atom, which bears on the energy above the hull.", "A label such as F1 counts that element's sites, in the structure's order.", "The formation energy is relative to V's fitted energy, N₂ molecules and F₂'s fitted energy.", "In our tests on five chlorides and bromides, the gap in r²SCAN with a U was up to 1.5 eV too narrow. We have tested no fluoride, whose gap may be several eV too narrow.", "r²SCAN+U+rVV10 can choose the wrong magnetic order, or give one to a crystal that really has none.", "A U can give moments to a compound with one d electron that really has none, as it does the metal SrVO₃, and VO₂, whose ions really pair."], "caution": "Some of these results are doubtful; see the notes after them.", "structure": {"cell": {"a": 4.605, "b": 3.039, "c": 7.483, "beta": 96.82}, "sites": [["V", "1a", 0, 0, 0], ["N", "2n", 0.3805, 0.5, 0.492], ["F", "2m", 0.3252, 0, 0.1423], ["F", "2n", 0.135, 0.5, 0.8704]], "relaxed_in": "r²SCAN+U+rVV10 (U = 1 eV on V)", "before_relaxation": {"source": "a calculated one from the Alexandria database", "space_group": "P-1", "cell": {"a": 3.111, "b": 4.998, "c": 8.001, "alpha": 81.65, "beta": 87.27, "gamma": 88.67}, "sites": [["V", "1a", 0, 0, 0], ["N", "2i", 0.4923, 0.6117, 0.4984], ["F", "2i", 0.0041, 0.3151, 0.8669], ["F", "2i", 0.4802, 0.1172, 0.1256]]}}, "values": {"formation_energy_eV_per_atom": -2.091, "energy_above_hull_meV_per_atom": 39, "band_gap_eV": 2.22, "gap_is_direct": false, "least_direct_gap_eV": 2.23, "density_g_per_cm3": 2.48, "volume_Å3_per_atom": 14.85, "magnetic_order": "ferromagnetic", "kind_of_order_is_decided_in_this_method": false, "net_moment_μB_per_formula_unit": 1.0, "dimensions_of_bonding": 1, "is_polar": false, "nearest_neighbours_Å": {"N–N": 1.09, "V–F": 1.73}, "neighbours": {"V": "6 F (2 at 1.73 and 4 at 1.94 Å, the nearest two 180° apart) [VF₆ octahedron, uneven bonds, angles 77 to 103°]", "N": "1 N at 1.09 Å", "F1": "1 V at 1.73 Å", "F2": "2 V at 1.94 Å (103° apart)"}, "shortest_distances_of_other_pairs_Å": {"V–V": 3.04}, "lowest_mixture_of_other_formulas": [{"formula": "VF4", "space_group": "P2_1/c", "share_of_atoms": 0.714, "formation_energy_eV_per_atom": -2.982}, {"formula": "N2", "share_of_atoms": 0.286}], "energy_above_that_mixture_meV_per_atom": 39}, "notes_on_the_results": {"notes": ["DFT reaches this structure both by itself and after a learned potential has taken the relaxation's first steps. Its relaxation looked for no distortion of lower symmetry, except any that an order of spins or orbitals brings. A separate calculation of its harmonic phonons, in the same method, gave an imaginary mode. That may mean that the crystal would distort at 0 K, but in a metal or a magnet it can also be only an error of that calculation. These values are for the structure as given.", "The crystal's relaxation began in space group P-1 with 7 atoms in the primitive cell, and ended within 0.03 Å of the higher symmetry of space group P2/m.", "Through its 6 F, V shares edges with 2 V. That count leaves out N.", "The strongest bonds, judged by their lengths, form chains and separate N₂ groups, and the shortest contact between those is F–F at 2.82 Å. That joins two of one kind of part, and not parts of different kinds.", "Another structure of this formula, one from Alexandria in space group P-1, is level with the crystal, and has nearly the same volume.", "The magnetic order is undecided, since the lowest states are too close to rank with confidence.", "Occupations of the d shells' natural orbitals, out of 1 for each spin, with U = 1 eV on V: V, majority 0.99, 0.33, 0.23, 0.22 × 2 and minority 0.29, 0.22, 0.19, 0.18, 0.08.", "The electrons with a U may settle in several states, and this is the lowest that a search found in this cell.", "The band gap is indirect, from a point near k = (0.48, 0.19, −0.08) to the zone-boundary point k = (0.5, 0.5, 0). Both edges of the gap belong to the majority spin. The least direct gap within one spin lies at a point near k = (0.5, 0.17, 0). Here k is in the reciprocal axes of the conventional cell."]}, "run_times": {"relaxation_and_ground_state": ["The learned potential PET-OMat, first guess at the structure, which DFT may not use (7 atoms): 10 s on 4 vCPUs (Intel Xeon).", "r²SCAN+U+rVV10 single point, 18 runs: from 6 s (7 atoms, 60 k-points, light settings) to 16 s (14 atoms, 30 k-points, spin-polarised, light settings) on 4 vCPUs (AMD EPYC), summing to 3.2 min.", "r²SCAN+U+rVV10 single point, 11 runs (spin-polarised, light settings): from 6 s (7 atoms, 160 k-points) to 12 s (28 atoms, 28 k-points) on 16 vCPUs (AMD EPYC), summing to 97 s.", "r²SCAN+U+rVV10 search for the lowest filling of the orbitals, 3 runs (7 atoms, 24 k-points, spin-polarised, light settings): 9 to 13 s each on 4 vCPUs (AMD EPYC), summing to 33 s.", "r²SCAN+U+rVV10 relaxation, 11 runs (spin-polarised): from 6 s (7 atoms, 60 k-points, 2 steps) to 60 s (28 atoms, 36 k-points, 8 steps) on 16 vCPUs (AMD EPYC), summing to 3.8 min.", "r²SCAN+U+rVV10 single point with band energies, 2 runs (7 atoms, 384 k-points, spin-polarised): 13 s (bands at 53 k-points) and 15 s (bands at 299 k-points) on 16 vCPUs (AMD EPYC).", "Together these used 1.8 vCPU-hours."]}}